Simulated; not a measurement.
{"formula": "Ca8La", "space_group": "I4/mmm", "property": "magnetic moments under pressure", "method": {"name": "r²SCAN, from cells of slightly less and more volume with the shape and atoms relaxed, at 0 K", "program": "dft", "known_error": "In our tests of r²SCAN on three strongly magnetic metals, the net moment's fall with pressure was within 12% of the measured one in two of them, but three times too small in YFe₂, and in 29 crystals whose d ln m/d ln V was 1 or more, another meta-GGA found no magnetic order in half, and typically differed by a factor of two in the rest."}, "notes": ["The remaining notes are on the crystal's structure and ground state.", "r²SCAN can give a metal moments that are too large, or that the real one lacks, and can choose the wrong order."], "caution": "The crystal's structure or ground state is in some doubt; see the notes after the results.", "structure": {"cell": {"a": 11.62, "c": 5.715}, "sites": [["Ca", "8h", 0.3356, 0.3356, 0], ["Ca", "8i", 0.3313, 0, 0], ["La", "2a", 0, 0, 0]], "relaxed_in": "r²SCAN", "starting_structure": "a calculated one from the Alexandria database"}, "values": {"log_moment_slope_with_log_volume": 0.47, "hydrostatic_bulk_modulus_GPa": 18.6}, "ground_state": {"method": "r²SCAN", "program": "dft", "energy_above_hull_meV_per_atom": 28, "magnetic_order": "antiferromagnetic"}, "notes_on_the_results": {"notes": ["With 2% less and more volume (steps of 0.02 in ln V), and the shape and atoms relaxed, in the same magnetic order, the pressure changes by +0.38 and −0.36 GPa, which is a bulk modulus of 18.6 GPa. Each 1% of volume changes a by 0.35% and c by 0.29%.", "The integral of the spin density's size, which is 0.51 μB per atom, changes by −0.99% when squeezed and by +0.89% when stretched, so d ln m/d ln V is 0.47.", "The remaining notes are on the crystal's structure and ground state.", "In its magnetic order, a distortion shifts atoms by up to 0.06 Å, which is averaged out in the structure that is given."]}, "run_times": {"this_property": ["r²SCAN relaxation in a fixed cell, 9 runs (36 atoms, 72 k-points, spin-polarised): from 6.5 min (1 step) to 24 min (3 steps) on 16 vCPUs (AMD EPYC), summing to 2.0 h."]}}